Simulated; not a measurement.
{"formula": "Ni2NbGa", "space_group": "Fm-3m", "property": "plasma frequency and Fermi velocity", "method": {"name": "r²SCAN", "program": "The DFT code and BoltzTraP2 26.3.1", "known_error": "In our tests on 28 metals, its plasma frequencies missed the measured ones by 13% in the median and were mostly too high, most of all in the magnets Fe and FeSn, at 1.7 and 2.6 times the measured."}, "notes": ["BoltzTraP2 interpolated the bands from 145 irreducible k-points. The sums over the Fermi surface are at 300 K, without spin–orbit coupling. The plasma frequency is Drude's, unscreened. All electrons are taken to have one mean free path λ, which isn't calculated. Correlations that make electrons heavier are left out.", "The remaining notes are on the crystal's structure and ground state.", "A real form can lie above another if it is made at high pressure or temperature. DFT can also misrank two forms, as r²SCAN puts rutile above anatase, and hcp Co above bcc."], "values": {"plasma_frequency_eV": 3.93, "rms_fermi_velocity_1e5_m_per_s": 3.86, "resistivity_times_mean_free_path_1e-16_ohm_m2": 12.5}, "structure": {"cell": {"a": 5.934}, "sites": [["Ni", "8c", 0.25, 0.25, 0.25], ["Nb", "4a", 0, 0, 0], ["Ga", "4b", 0.5, 0.5, 0.5]], "relaxed_in": "r²SCAN", "starting_structure": "a calculated one from the Materials Project"}, "ground_state": {"method": "r²SCAN", "program": "dft", "energy_above_hull_meV_per_atom": 40, "magnetic_order": "none"}, "notes_on_the_results": {"notes": ["The remaining notes are on the crystal's structure and ground state.", "The crystal lies 40 meV per atom above another structure of this formula, one from Alexandria in space group P6_3/mmc."]}, "run_times": {"this_property": ["r²SCAN single point with band energies, 3 runs (4 atoms, 1,024 k-points): from 3 s (bands at 56 k-points) to 12 s (bands at 320 k-points) on 4 vCPUs, summing to 19 s.", "BoltzTraP2, band interpolation and Boltzmann transport, 2 runs (4 atoms): 4 s (3 bands, 56 irreducible k-points) and 5 s (4 bands, 145 irreducible k-points) on 4 vCPUs (Intel Xeon).", "Together these used 1.9 vCPU-minutes."]}}